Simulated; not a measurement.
{"formula": "Ca8ZnGa2", "space_group": "C2/m", "property": "Bader charges", "method": {"name": "r²SCAN, with Bader's analysis of the density", "program": "our DFT code", "known_error": "In our tests on over 100 crystals, our DFT code's and VASP's mean charges of an element differed by 0.01 e in the median, and by about 0.3 e at most, in perchlorates, where our DFT code's match a calculation with all the electrons."}, "notes": ["Sites are numbered by element in the order of the structure's list, and are given only where an element's atoms differ by 0.05 e or more.", "A Bader charge is not an oxidation state: in a salt it's usually smaller, and in an alloy it also counts how the atoms share the space.", "Our own script averages the atoms' charges, and gives any maximum of the density on a bond between two like atoms of a non-metal or metalloid to those atoms.", "Electrons between the atoms, as in an electride, count as an atom's unless the density has a maximum there."], "values": {"mean_charges_e": {"Ca": 1.17, "Zn": -3.2, "Ga": -3.07}, "charges_of_unlike_sites_e": {"Ca1": 1.11, "Ca2": 1.22, "Ca3": 1.17, "Ca4": 1.17}, "mean_basin_volumes_Å3": {"Ca": 19.2, "Zn": 67.7, "Ga": 60.2}}, "structure": {"cell": {"a": 18.751, "b": 5.241, "c": 7.377, "beta": 109.3}, "sites": [["Ca", "4i", 0.0977, 0, 0.4504], ["Ca", "4i", 0.1687, 0, 0.9599], ["Ca", "4i", 0.297, 0, 0.6907], ["Ca", "4i", 0.4687, 0, 0.2101], ["Zn", "2a", 0, 0, 0], ["Ga", "4i", 0.3182, 0, 0.2985]], "relaxed_in": "r²SCAN", "starting_structure": "a calculated one from the Alexandria database"}, "ground_state": {"method": "r²SCAN", "program": "our DFT code", "energy_above_hull_meV_per_atom": 9, "magnetic_order": "none"}, "run_times": {"this_property": ["Our DFT code, r²SCAN single point with Bader charges (11 atoms, 315 k-points): 18 s on 16 vCPUs (AMD EPYC)."]}}